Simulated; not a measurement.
{"formula": "CaMnSi", "space_group": "P4/nmm", "property": "band gap and magnetic moments under pressure", "method": {"name": "r²SCAN, from cells of slightly less and more volume with the shape and atoms relaxed, at 0 K", "program": "dft", "known_error": "In our tests of r²SCAN on nine mostly stiff crystals without moments, the gap's dE/d ln V was on average 1.0 eV from the measured one and its dE/dP 7 meV per GPa, though a soft crystal's error per GPa can be many times that, and those tests say nothing of a magnet's slopes."}, "notes": ["The remaining notes are on the crystal's structure and ground state.", "r²SCAN can choose the wrong magnetic order, or give one to a crystal that really has none."], "caution": "The crystal's structure or ground state is in some doubt; see the notes after the results.", "values": {"gap_slope_with_pressure_meV_per_GPa": -33.0, "gap_slope_with_log_volume_eV": 1.92, "least_direct_gap_slope_with_log_volume_eV": 1.86, "log_moment_slope_with_log_volume": 0.39, "hydrostatic_bulk_modulus_GPa": 58.1}, "structure": {"origin_choice": 2, "cell": {"a": 4.197, "c": 7.06}, "sites": [["Ca", "2c", 0.25, 0.25, 0.3326], ["Mn", "2a", 0.75, 0.25, 0], ["Si", "2c", 0.25, 0.25, 0.7908]], "relaxed_in": "r²SCAN", "starting_structure": "a measured one from the Crystallography Open Database"}, "ground_state": {"method": "r²SCAN", "program": "dft", "energy_above_hull_meV_per_atom": 0, "band_gap_eV": 0.11, "magnetic_order": "antiferromagnetic"}, "notes_on_the_results": {"notes": ["With 1% less and more volume (steps of 0.01 in ln V), and the shape and atoms relaxed, in the same magnetic order, the pressure changes by +0.59 and −0.57 GPa, which is a bulk modulus of 58.1 GPa. Each 1% of volume changes a by 0.31% and c by 0.38%.", "The r²SCAN gap changes by −19 meV when squeezed and by +19 meV when stretched, so dE/d ln V is 1.92 eV and dE/dP is −33.0 meV per GPa.", "The least direct gap changes by −19 meV when squeezed and by +18 meV when stretched, so its dE/d ln V is 1.86 eV and its dE/dP is −32.1 meV per GPa.", "The integral of the spin density's size, which is 1.47 μB per atom, changes by −0.39% when squeezed and by +0.39% when stretched, so d ln m/d ln V is 0.39.", "The remaining notes are on the crystal's structure and ground state.", "Calculated moments can open a gap as narrow as this crystal's in one that is really a metal, as r²SCAN's do in TaSe₂, though a real gap may also be wider."]}, "run_times": {"this_property": ["r²SCAN relaxation in a fixed cell, 5 runs (12 atoms, 243 k-points, spin-polarised): from 5 s (1 step) to 19 s (4 steps) on 16 vCPUs (AMD EPYC), summing to 57 s.", "r²SCAN single point with band energies, 3 runs (12 atoms, 243 k-points, bands at 79 k-points, spin-polarised): 15 to 18 s each on 16 vCPUs (AMD EPYC), summing to 49 s.", "Together these used 28 vCPU-minutes."]}}